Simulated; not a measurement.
{"formula": "Sc2CuGa2", "space_group": "C2/m", "property": "optical response and colour of a metal", "method": {"name": "r²SCAN", "program": "dft", "known_error": "In our tests on 21 metals, its reflectance near 633 nm missed the measured one by 4 percentage points in the median, but by 19 to 28 in copper, TiN and AuAl₂, and in an earlier test by 38 in VN."}, "notes": ["The spectrum is that of independent particles, without local fields or spin–orbit coupling. The free electrons' damping isn't calculated, but taken as 0.1 eV. The transitions between bands are smeared by 0.1 eV, and their lifetimes, which would smooth peaks and dips, are left out.", "A reflectance is a flat surface's at normal incidence, and the colour is that of its mirror reflection in daylight. They and ε are means over polarisations. The film is free-standing and has that mean ε, and the sunlight is AM1.5G. The sphere is far smaller than the wavelength, and a value for a range is a mean over photon energy.", "r²SCAN puts the filled d bands of Cu too high, so any transitions from them begin too low, in a true metal by some tenths of an eV.", "The lowest plasmon is taken as the first energy at which ε₁ rises through zero with an ε₂ under 2, or under 5 if that zero is sharp. The strongest peak of energy loss can lie far higher. Over 8 eV ε₁ often grazes zero, so the plasmon can be many eV wide, and another zero could have counted. Its energy hasn't been tested against measurement."], "structure": {"cell": {"a": 9.936, "b": 4.124, "c": 9.77, "beta": 117.05}, "sites": [["Sc", "4i", 0.0138, 0, 0.3324], ["Sc", "4i", 0.1803, 0, 0.1041], ["Cu", "4i", 0.2772, 0, 0.6553], ["Ga", "4i", 0.3558, 0, 0.4328], ["Ga", "4i", 0.4739, 0, 0.1171]], "relaxed_in": "r²SCAN", "starting_structure": "a calculated one from the Alexandria database"}, "values": {"unscreened_plasma_energy_of_free_electrons_eV": 2.97, "least_unscreened_plasma_energy_over_polarisations_eV": 2.37, "polarisation_of_plasmon_and_onset": "in the direction in which the crystal conducts best", "lowest_plasmon_eV": 14.18, "interband_onset_eV": null, "reflectance_percent": {"450 nm": 42, "550 nm": 46, "633 nm": 52, "650 nm": 53}, "permittivity_at_633_nm": {"ε1": -2.8, "ε2": 13}, "interband_ε2": {"0.5 eV": 53, "0.75 eV": 52, "1 eV": 40, "1.25 eV": 31, "1.5 eV": 21, "2 eV": 13, "3 eV": 9.7, "5 eV": 11}, "plasmonic_quality_−ε1/ε2_at_633_nm": 0.21, "colour_CIELAB": {"L*": 74, "a*": 2, "b*": 5, "C*": 5}, "sunlight_absorbed_by_an_opaque_piece_percent": 44, "daylight_through_a_10_nm_film_percent": 35, "width_of_hyperbolic_range_eV": 0.0, "absorption_of_a_small_sphere_in_water_um2_per_um3": {"400 to 700 nm": 21, "700 to 1350 nm": 6.0}, "mean_interband_ε2_from_800_to_2500_nm": 39}, "ground_state": {"method": "r²SCAN", "program": "dft", "energy_above_hull_meV_per_atom": 13, "magnetic_order": "none"}, "notes_on_the_results": {"notes": ["The free electrons' plasma energy is 2.97 eV (3.6 along b, 2.8 at 18° from a and 2.4 at 45° from c). The plasmon is given for light polarised in the direction in which the crystal conducts best. That polarisation's ε₁ first rises through zero at 1.95 eV, but with an ε₂ of 13 that is too damped to count as a plasmon. The lowest zero that is sharp, or has little loss, is the plasmon at 14.18 eV.", "Up to 8 eV, the mean ε₂ of the transitions between bands has a local peak of 11 at 5.2 eV. For light polarised in the direction in which the crystal conducts best, the ε₂ of the transitions between bands is already over 1 at 0.3 eV, the lowest energy that is looked at, so no onset is given. A clear window, in which it stays under 1 just above the plasmon, is looked for only where the plasmon lies under 5 eV.", "At 633 nm, by axis, ε is −5.7 + 16i at 15° from a, −2.9 + 11i at 12° from c and 0.05 + 13i along b. Depending on the polarisation, the reflectance runs from 46 to 58%, a contrast of 12 points.", "The absorption of a small sphere of it in water has no strong, clear peak between 0.5 and 5 eV, but rises to 44 μm² per μm³ by 5 eV. The sphere's plasmon needs ε₁ near −3.5 and a small ε₂.", "From 1.95 eV to 3.17 eV, ε₁ is negative for one polarisation and positive for another, and that is the widest of several such stretches. But to count as hyperbolic it has to be larger in size than ε₂ in both, and no such range is 0.05 eV wide. Within that stretch it comes nearest at 2.40 eV, where ε is −4.7 + 11i nearly perpendicular to the bc plane and 2.7 + 11i along b."]}, "run_times": {"this_property": ["r²SCAN single point with independent-particle optics (10 atoms, 450 k-points, 141 bands, k·p interpolation between the k-points): 61 s on 16 vCPUs (AMD EPYC)."]}}